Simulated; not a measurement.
{"formula": "Li5CuS3", "space_group": "C2/c", "property": "orbital make-up of the electronic states", "method": {"name": "r²SCAN, with Löwdin's projections of the states", "program": "our DFT code", "known_error": "In our tests on 61 crystals, our DFT code and VASP agreed within 0.05 eV on a centre and 1 point on a share nine times in ten, but another choice of orbitals often changes a share by 10 to 60% of itself, and typically moves a centre by 0.1 eV, or by 0.3 for an early metal's d and 0.7 for a metal's p."}, "notes": ["Our DFT code projects the states on free atoms' orbitals, made orthogonal by Löwdin's method, and our own script averages over energy, so counts and shares are approximate.", "A shell's centre is the mean energy of the middle 80% of its filled states, over all its element's atoms, and its marks are the means around their 10% and 90% points. Its count includes its share of the bonds, so a formally empty shell has one too.", "Energies are from the valence-band top, and states are counted down to −12 eV, or −17 for S 3p. A shell may have gaps between its marks, so its centre is a mean and needn't be a level. Weight in a distant band can pull a mark far out, and the centre too.", "The shares of the highest filled and the lowest empty state are means over any states that are degenerate with them. Those within 0.3 eV can differ, since a flatter band nearby can outweigh that state.", "The remaining notes are on the crystal's structure and ground state.", "r²SCAN puts Cu's and Ag's filled d levels too high, so such a compound's gap is typically 0.6 to 1.1 eV too narrow, and can close."], "caution": "Some of these results are doubtful; see the notes after them.", "values": {"filled_shells": {"Cu 3d": {"electrons_per_atom": 9.8, "centre_eV": -1.26, "lower_mark_eV": -3.2, "upper_mark_eV": -0.4}, "S 3p": {"electrons_per_atom": 5.4, "centre_eV": -3.01, "lower_mark_eV": -4.3, "upper_mark_eV": -1.1}}, "shares_within_0.3_eV_of_the_valence_band_top_percent": {"Cu 3d": 58, "S 3p": 39, "the rest": 3}, "shares_within_0.3_eV_of_the_conduction_band_bottom_percent": {"S 3p": 4, "Cu 3d": 1, "the rest": 95}, "shares_of_the_highest_filled_state_percent": {"Cu 3d": 54, "S 3p": 44, "the rest": 2}, "shares_of_the_lowest_empty_state_percent": {"S 3p": 4, "the rest": 96}}, "structure": {"cell": {"a": 12.591, "b": 5.635, "c": 7.971, "beta": 108.45}, "sites": [["Li", "4e", 0, 0.2476, 0.25], ["Li", "8f", 0.1647, 0.2503, 0.0801], ["Li", "8f", 0.1646, 0.25, 0.5846], ["Cu", "4e", 0, 0.7409, 0.25], ["S", "4a", 0, 0, 0], ["S", "8f", 0.1648, 0.497, 0.8324]], "relaxed_in": "r²SCAN", "starting_structure": "a calculated one from the Alexandria database"}, "ground_state": {"method": "r²SCAN", "program": "our DFT code", "energy_above_hull_meV_per_atom": 15, "magnetic_order": "none"}, "notes_on_the_results": {"notes": ["The rest of the states lies in shells that aren't named, such as most elements' outer s, or in no orbital, as between the atoms. At the conduction-band bottom it is so large that the named shells are a poor description. Most metals' empty p shells aren't projected on, so their neighbours' counts and shares take in part of that weight."]}, "run_times": {"this_property": ["Our DFT code, r²SCAN single point with density of states (18 atoms, 100 k-points, 968-point k-mesh for the density of states): 41 s on 16 vCPUs (Intel Xeon)."]}}